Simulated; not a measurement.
{"formula": "C14H18Cl2N2O2", "space_group": "P-1", "property": "spin–orbit splittings at the band edges", "method": {"name": "r²SCAN with spin–orbit coupling", "program": "dft", "known_error": "In our tests on 11 semiconductors with no atom heavier than tellurium, r²SCAN's split-off energies were typically 5% under the measured ones (in Carrier and Wei, arXiv:cond-mat/0403409), while its gaps are usually too narrow, and its spin splittings have had only one test against measurement (Sakano et al., arXiv:1205.3005)."}, "notes": ["The bands, and so the gap, were made self-consistent with spin–orbit coupling, with no atom moved.", "The crystal has an inversion, which with time reversal keeps every level twofold, so no band's spins are split.", "Coordinates of k are in the reciprocal axes of the conventional cell.", "The remaining notes are on the crystal's structure and ground state.", "In a crystal of molecules, the gap in r²SCAN+rVV10 was typically 35 to 45% narrower than by G₀W₀ in our tests."], "values": {"r²SCAN_gap_without_the_coupling_eV": 3.11, "r²SCAN_gap_with_the_coupling_eV": 3.11, "valence_top_at": "zone-boundary point k = (0.5, 0, 0)", "conduction_bottom_at": "zone-boundary point k = (0.5, 0, 0.5)", "valence_spin_splitting_meV": 0, "valence_spin_splitting_coefficient_α_eV_Å": 0, "conduction_spin_splitting_meV": 0, "conduction_spin_splitting_coefficient_α_eV_Å": 0}, "structure": {"cell": {"a": 5.308, "b": 8.097, "c": 8.64, "alpha": 83.29, "beta": 74.42, "gamma": 87.8}, "sites": [["C", "2i", 0.0325, 0.4273, 0.4533], ["C", "2i", 0.0843, 0.8386, 0.6103], ["C", "2i", 0.1431, 0.7043, 0.5202], ["C", "2i", 0.1504, 0.1564, 0.2728], ["C", "2i", 0.2601, 0.6014, 0.9117], ["C", "2i", 0.2717, 0.4194, 0.335], ["C", "2i", 0.3318, 0.2845, 0.2451], ["H", "2i", 0.0524, 0.9433, 0.1927], ["H", "2i", 0.103, 0.6395, 1.0109], ["H", "2i", 0.1861, 0.5849, 0.8083], ["H", "2i", 0.2235, 0.9383, 0.5924], ["H", "2i", 0.2496, 0.0716, 0.0489], ["H", "2i", 0.3304, 0.7038, 0.4313], ["H", "2i", 0.3475, 0.4843, 0.9486], ["H", "2i", 0.3764, 0.9537, 0.185], ["H", "2i", 0.4124, 0.5186, 0.3106], ["O", "2i", 0.4457, 0.7337, 0.8724], ["N", "2i", 0.2115, 0.0226, 0.1704], ["Cl", "2i", 0.2842, 0.1814, 0.8077]], "relaxed_in": "r²SCAN+rVV10", "starting_structure": "a measured one from the Crystallography Open Database"}, "ground_state": {"method": "r²SCAN+rVV10", "program": "dft", "energy_above_hull_meV_per_atom": 186, "magnetic_order": "none"}, "notes_on_the_results": {"notes": ["Without the coupling, neither edge is a threefold level that lies clear of the other bands, so no split-off energy is given."]}, "run_times": {"this_property": ["r²SCAN single point, 2 runs (38 atoms): 7 s (112 k-points) and 13 s (32 k-points) on 16 vCPUs.", "r²SCAN single point with band energies, 2 runs (38 atoms, 32 k-points): 9 s (bands at 45 k-points) and 21 s (bands at 112 k-points) on 16 vCPUs.", "r²SCAN+SOC single point with band energies (38 atoms, 32 k-points, with a search for the band edges over many further k-points): 28 s on 16 vCPUs (Intel Xeon).", "Together these used 21 vCPU-minutes."]}}